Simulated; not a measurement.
{"formula": "BN", "space_group": "F-43m", "property": "Raman spectrum", "method": {"name": "harmonic modes at Γ, from force constants, Born charges and Raman tensors by perturbation theory in r²SCAN, with Placzek's formula for a powder's areas at 532 nm and 300 K, off resonance", "program": "The DFT code, with our own scripts for the modes, their symmetries and their areas", "known_error": "In our tests on 40 insulators, half of 110 measured Raman lines were met within 1.4%, and nine in ten within 7%; the line of largest area was the one that is measured strongest in 8 of 10 crystals (whose spectra we took from memory), and no efficiency was set against a measured one."}, "notes": ["Stability away from Γ wasn't calculated.", "The remaining notes are on the crystal's structure and ground state.", "The measured crystal that matches it was made under high pressure, and may be only metastable at normal pressure.", "A real form can lie above another if it is made at high pressure or temperature. DFT can also misrank two forms, as r²SCAN puts rutile above anatase, and hcp Co above bcc.", "The gap in r²SCAN is typically 20 to 30% too narrow, by our tests."], "structure": {"cell": {"a": 3.61}, "sites": [["B", "4a", 0, 0, 0], ["N", "4c", 0.25, 0.25, 0.25]], "relaxed_in": "r²SCAN", "starting_structure": "a measured one from the Crystallography Open Database"}, "values": {"lines_allowed_by_symmetry": 1, "strongest_line_cm-1": 1044, "strongest_line_percent_of_area": 100, "strongest_line_efficiency_1e-9_per_cm_per_sr": 72, "total_efficiency_1e-9_per_cm_per_sr": 72, "lines": [{"frequency_cm-1": 1044, "symmetry": "T2", "area_percent_of_strongest": 100, "kinetic_energy_and_motion": "B 56%, N 44%"}], "optical_modes_by_where_symmetry_allows_them": {"Raman and infrared": "T2"}, "mean_electronic_permittivity": 4.45}, "measured": ["The measured highest Raman-active phonon that isn't an LO mode is 1056 cm⁻¹, by Raman scattering, on a grain of about 200 μm (Chatzakis et al., arXiv:1812.11146, 2018).", "A measured frequency includes anharmonicity, which a harmonic one leaves out, and a mode that the measurement doesn't see can lie higher.", "Measured: electronic permittivity 4.5 (cubic, 300 K).", "Measured: electronic permittivity 4.46."], "ground_state": {"method": "r²SCAN", "program": "dft", "energy_above_hull_meV_per_atom": 59, "magnetic_order": "none"}, "notes_on_the_results": {"notes": ["This crystal's measured lines, matched by symmetry and order, are as quoted by Cai et al. (arXiv:1108.0154).", "Polar modes are given at their transverse frequencies, with only the Raman area that is scattered near those. Their longitudinal and oblique waves scatter at other frequencies, up to 1302 cm⁻¹, and are left out of the lines, the total and the shares.", "The remaining notes are on the crystal's structure and ground state.", "The crystal lies 59 meV per atom above another structure of this formula, a measured one (COD 9008997) in space group P6_3/mmc, whose strongest bonds, judged by their lengths, form layers."]}, "run_times": {"this_property": ["r²SCAN DFPT Γ-point phonons, permittivity and Born charges with their ground state (2 atoms, 9×9×9 k-mesh, 10×10×10 k-mesh for the field's response in a reduced basis): 21 s on 4 vCPUs (Intel Xeon).", "r²SCAN DFPT Raman tensors and χ⁽²⁾ with their ground state (2 atoms, 6×6×6 k-mesh, 12×12×12 k-mesh for the field's response in a reduced basis): 50 s on 16 vCPUs (AMD EPYC).", "Together these used 15 vCPU-minutes."]}}